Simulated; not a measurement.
{"formula": "K2MgNpO6", "space_group": "Fm-3m", "property": "plasma frequency and Fermi velocity", "method": {"name": "r²SCAN", "program": "The DFT code and BoltzTraP2 26.3.1", "known_error": "In our tests on 28 metals, its plasma frequencies missed the measured ones by 13% in the median and were mostly too high, most of all in the magnets Fe and FeSn, at 1.7 and 2.6 times the measured."}, "notes": ["BoltzTraP2 interpolated the bands from 145 irreducible k-points. The sums over the Fermi surface are at 300 K, without spin–orbit coupling. The plasma frequency is Drude's, unscreened. All electrons are taken to have one mean free path λ, which isn't calculated. Correlations that make electrons heavier are left out.", "In reality an actinide's 5f bands are much changed by spin–orbit coupling and by correlation, which are left out, so these figures are only a rough guide wherever those bands reach the Fermi level.", "These are the figures of the magnetic order that is given, and can change much with that order.", "The remaining notes are on the crystal's structure and ground state.", "Without a U, r²SCAN can turn an insulating oxide or halide with moments into a metal.", "r²SCAN can give a metal moments that are too large, or that the real one lacks, and can choose the wrong order."], "caution": "The crystal's structure or ground state is in some doubt; see the notes after the results.", "structure": {"cell": {"a": 8.182}, "sites": [["K", "8c", 0.25, 0.25, 0.25], ["Mg", "4a", 0, 0, 0], ["Np", "4b", 0.5, 0.5, 0.5], ["O", "24e", 0.2566, 0, 0]], "relaxed_in": "r²SCAN", "starting_structure": "a calculated one from the Alexandria database"}, "values": {"plasma_frequency_eV": 0.84, "rms_fermi_velocity_1e5_m_per_s": 0.55, "resistivity_times_mean_free_path_1e-16_ohm_m2": 41.5, "spin_polarisation_of_current_percent": -100}, "ground_state": {"method": "r²SCAN", "program": "dft", "energy_above_hull_meV_per_atom": 127, "magnetic_order": "ferromagnetic", "kind_of_order_is_decided_in_this_method": false}, "notes_on_the_results": {"notes": ["The mean plasma frequency is 0.00 eV for the majority spin and 0.84 eV for the minority spin, which add in squares. In these sums the two spins have 0.00 and 1.25 states per eV and atom. With one relaxation time, the current's spin polarisation is 100%, in favour of the minority spin.", "The remaining notes are on the crystal's structure and ground state.", "The magnetic order is undecided, since the lowest states are too close to rank with confidence.", "Spin–orbit coupling takes the ground state's density of states at the Fermi level from 0.95 to 0.71 per eV per atom. So large a change may come from a sharp peak, and is then unreliable.", "Spin–orbit coupling takes the ground state's largest spin moment from 0.17 to 0.08 μB."]}, "run_times": {"this_property": ["r²SCAN single point with band energies, 5 runs (10 atoms, 864 k-points, spin-polarised): from 9 s (bands at 72 k-points) to 32 s (bands at 320 k-points) on 16 vCPUs (Intel Xeon), summing to 92 s.", "BoltzTraP2, band interpolation and Boltzmann transport, 3 runs (10 atoms, 7 bands): from 6 s (29 irreducible k-points) to 7 s (145 irreducible k-points) on 4 vCPUs (AMD EPYC), summing to 19 s.", "Together these used 26 vCPU-minutes."]}}